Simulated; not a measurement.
{"formula": "Mg2Ir2PdZn5", "space_group": "P4/mbm", "property": "electric field gradients and quadrupole couplings", "method": {"name": "r²SCAN", "program": "our DFT code", "known_error": "These runs use's own PAW data, which differ from the ground state's."}, "notes": ["The gradients are for atoms at rest. Vzz is the tensor's principal value of largest size. A coupling is the size of eQVzz/h, for the isotope's tabulated quadrupole moment Q (Stone, IAEA, INDC(NDS)-0833, 2021). A site's number counts its element's sites in the structure's order.", "Spin–orbit coupling is left out, which can move the gradients at and beside Ir. In our tests it moved some heavy elements' by next to nothing, and Bi's in Bi₂Se₃ by over half."], "caution": "Some of these results are doubtful; see the notes after them.", "values": {"sites": {"Mg": {"Vzz_1e21_V_per_m2": -4.18, "asymmetry": 0.77, "isotope": "25Mg", "quadrupole_coupling_size_MHz": 20.1, "highest_NQR_line_MHz": 5.52}, "Ir": {"Vzz_1e21_V_per_m2": -9.37, "asymmetry": 0.43, "Vzz_axis": "at right angles to c (towards a neighbouring Mg)", "isotope": "191Ir", "quadrupole_coupling_size_MHz": 185, "highest_NQR_line_MHz": 95.3}, "Pd": {"Vzz_1e21_V_per_m2": 1.62, "asymmetry": 0.0, "isotope": "105Pd", "quadrupole_coupling_size_MHz": 25.8, "highest_NQR_line_MHz": 7.73}, "Zn1": {"Vzz_1e21_V_per_m2": 10.8, "asymmetry": 0.56, "isotope": "67Zn", "quadrupole_coupling_size_MHz": 31.7, "highest_NQR_line_MHz": 9.03}, "Zn2": {"Vzz_1e21_V_per_m2": 8.79, "asymmetry": 0.39, "isotope": "67Zn", "quadrupole_coupling_size_MHz": 25.9, "highest_NQR_line_MHz": 7.57}}}, "structure": {"cell": {"a": 8.951, "c": 3.906}, "sites": [["Mg", "4g", 0.1698, 0.6698, 0], ["Ir", "4g", 0.3739, 0.8739, 0], ["Pd", "2a", 0, 0, 0], ["Zn", "2c", 0, 0.5, 0.5], ["Zn", "8j", 0.0712, 0.1971, 0.5]], "relaxed_in": "r²SCAN", "starting_structure": "a calculated one from the Alexandria database"}, "ground_state": {"method": "r²SCAN", "program": "our DFT code", "energy_above_hull_meV_per_atom": 85, "magnetic_order": "none"}, "notes_on_the_results": {"notes": ["By Löwdin's projections in our DFT code, Ir's d orbitals hold 8.75 electrons, and dxy + dx²−y² − (dxz + dyz)/2 − dz² is −0.02, with z along the axis of Vzz. These counts move charge from anions to cations, so they compare only between sites with like neighbours, and to about 0.03 electron. A positive imbalance makes Vzz more positive, but uneven p orbitals, which aren't counted, often outweigh it.", "The gradient at Pd is what is left of large parts that cancel. In our repeats of gradients over 0.3 × 10²¹ V/m² that passed our other checks, our DFT code's and VASP's sizes differed by over a quarter at 3 of 36 sites of Pd.", "The gradient at Ir is less sure than the known error says.", "At Mg, Pd, Zn1 and Zn2, a coarser mesh of k-points may change the gradient by up to a quarter, or by 0.04 × 10²¹ V/m² where it is small."]}, "run_times": {"this_property": ["Our DFT code, r²SCAN single point with electric field gradients (20 atoms, 550 k-points): 2.4 min on 4 vCPUs (Intel Xeon).", "Our DFT code, r²SCAN single point with electric field gradients on a coarser k-mesh as a check (20 atoms, 288 k-points): 37 s on 4 vCPUs (Intel Xeon).", "Our DFT code, r²SCAN single point (20 atoms, 288 k-points): 34 s on 16 vCPUs (Intel Xeon).", "Together these used 21 vCPU-minutes."]}}